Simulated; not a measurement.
{"formula": "Fe3Ni20B6", "space_group": "Fm-3m", "property": "orbital make-up of the electronic states", "method": {"name": "r²SCAN, with Löwdin's projections of the states", "program": "our DFT code", "known_error": "In our tests on 61 crystals, our DFT code and VASP agreed within 0.05 eV on a centre and 1 point on a share nine times in ten, but another choice of orbitals often changes a share by 10 to 60% of itself, and typically moves a centre by 0.1 eV, or by 0.3 for an early metal's d and 0.7 for a metal's p."}, "notes": ["Our DFT code projects the states on free atoms' orbitals, made orthogonal by Löwdin's method, and our own script averages over energy, so counts and shares are approximate.", "A shell's centre is the mean energy of the middle 80% of its filled states, over all its element's atoms, and its marks are the means around their 10% and 90% points. Its count includes its share of the bonds, so a formally empty shell has one too.", "Energies are from the Fermi level, and states are counted down to −12 eV, or −17 for B 2p. A shell may have gaps between its marks, so its centre is a mean and needn't be a level. Weight in a distant band can pull a mark far out, and the centre too.", "Densities of states are of both spins, and are converged to about 5%, except beside narrow peaks and in dips. Those at the Fermi level are averaged over about 0.1 eV, so beside a steep edge they take in its tail.", "The rest of the states lies in shells that aren't named, such as most elements' outer s, or in no orbital, as between the atoms. Most metals' empty p shells aren't projected on, so their neighbours' counts and shares take in part of that weight.", "The remaining notes are on the crystal's structure and ground state.", "r²SCAN can give a metal moments that are too large, or that the real one lacks, and can choose the wrong order."], "structure": {"cell": {"a": 10.371}, "sites": [["Fe", "4a", 0, 0, 0], ["Fe", "8c", 0.25, 0.25, 0.25], ["Ni", "32f", 0.382, 0.382, 0.382], ["Ni", "48h", 0, 0.1694, 0.1694], ["B", "24e", 0.2724, 0, 0]], "relaxed_in": "r²SCAN", "starting_structure": "a calculated one from the Materials Project"}, "values": {"filled_shells": {"Fe 3d": {"electrons_per_atom": 6.5, "centre_eV": -3.84, "lower_mark_eV": -5.3, "upper_mark_eV": -1.3}, "Ni 3d": {"electrons_per_atom": 8.8, "centre_eV": -2.29, "lower_mark_eV": -4.5, "upper_mark_eV": -0.7}, "B 2p": {"electrons_per_atom": 2.8, "centre_eV": -4.92, "lower_mark_eV": -6.9, "upper_mark_eV": -2.3}}, "states_at_the_fermi_level_per_eV_per_atom": 0.52, "mean_states_per_eV_per_atom_in_ranges_from_the_fermi_level": {"−1.5 to 0 eV": 1.46, "−0.3 to 0 eV": 0.7, "0 to 0.3 eV": 0.57, "0 to 1.5 eV": 0.57}, "shares_at_the_fermi_level_percent": {"Ni 3d": 70, "Fe 3d": 9, "B 2p": 9, "the rest": 11}, "states_at_the_fermi_level_per_eV_per_atom_of_its_element": {"Fe 3d": 0.48, "Ni 3d": 0.54, "B 2p": 0.22}}, "ground_state": {"method": "r²SCAN", "program": "our DFT code", "energy_above_hull_meV_per_atom": 0, "magnetic_order": "ferromagnetic"}, "notes_on_the_results": {"notes": ["Within 1.5 eV of the Fermi level the density of states, per eV and atom and averaged over about 0.1 eV, is highest (2.10) at −1.45 eV. Within 1.5 eV of the Fermi level it is lowest (0.42) at +1.40 eV."]}, "run_times": {"this_property": ["Our DFT code, r²SCAN single point with density of states (29 atoms, 6×6×6 k-mesh, 11×11×11 k-mesh for the density of states, spin-polarised): 2.1 min on 16 vCPUs (AMD EPYC)."]}}